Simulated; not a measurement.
{"material": "amorphous Sb₂₀As₁₃Se₆₇", "family": "chalcogenide glasses", "design": {"Ge": 0, "As": 13, "Sb": 20, "Si": 0, "Ga": 0, "chalcogens": {"Se": 100}}, "nominal_atomic_percent": {"Sb": 20, "As": 13, "Se": 67.0}, "method": "Two learned potentials were used, both NEPs fitted to r²SCAN-D3. The second is the first, fitted further with 1,739 structures of Sb with S, Se or Te. The first cooled 16 melts of about 400 atoms from 1400 K at 0.5 K/ps in LAMMPS. The second cooled 16 melts of about 400 atoms from 1400 K at 0.5 K/ps in LAMMPS. The melts were cooled under 0.1 GPa, which was then released. The density and the number density are the first potential's, at 300 K, over the 16 of its glasses that stayed amorphous. The neighbours are the second's, at 300 K, over the 16 of its own that stayed amorphous, and its density is given apart, as that hasn't been compared with measurements. The mean coordination counts an atom's neighbours, which lie within 1.18 times the sum of the covalent radii. The neighbours are counted in the same way. The rest are means over small cells of about 79 atoms, which the second potential quenched faster, at its own density. r²SCAN-D3 in the DFT code relaxed the atoms without spin, with the volume held, and HSE06 was run on the result. A gap lies between a cell's highest filled and lowest empty levels at Γ. The gap without tail states leaves about four orbitals per hundred atoms out of each band. The formation energy is from the elements' crystals, with no correction. The quench is many orders of magnitude faster than any real melt's, and the glass has no hydrogen or pores, so a deposited film may be denser or lighter. This composition may crystallise or unmix when it is really melted. The potentials' structures are approximate, which can leave the gaps a little too narrow, and the second's haven't been compared with measurements. No glass with Sb and without Ge was compared with measurements. In such selenides the first potential has given Sb four Se at 2.72 Å, where measured Ge–Ga–Sb–Se glasses have three at 2.58 Å, so its network, and with it the density, may be an artefact.", "check_against_measurements": {"summary": "This method's density was compared with 44 bulk chalcogenide glasses. It was 5% low on average and 12% low at worst, and a change between any two was off by 4.4% (root mean square). Between like glasses of one series it did no better than keeping the volume of an atom constant. The error follows the composition, for a reason that is unchecked. Ge–As–Se glasses with at most 25% Ge and at least 60% Se were 6 to 10% too light and GeS₂ 12%, while selenides with 33 to 40% Ge were within 2%, glasses with Ga within about 3%, and tellurides 0 to 5% too light. The number density is the same quantity over the known mean mass, so it has the same errors. No deposited film was compared, and nor was any gap, formation energy or coordination number.", "properties": {"density": {"bar": "met", "least_change_taken_as_resolved": "13%"}, "number density": {"bar": "met", "least_change_taken_as_resolved": "13%"}}}, "density_g_per_cm3": {"mean": 4.814, "standard_error": 0.007}, "atoms_per_nm3": {"mean": 33.319, "standard_error": 0.05}, "mean_coordination": {"mean": 2.433, "standard_error": 0.006}, "formation_energy_ev_per_atom": {"mean": -0.093, "standard_error": 0.004}, "r2scan_gap_ev": null, "r2scan_gap_without_tail_states_ev": {"mean": 1.623, "standard_error": 0.034}, "hse06_gap_ev": null, "hse06_gap_without_tail_states_ev": {"mean": 2.074, "standard_error": 0.036}, "each_glass_density_g_per_cm3": [4.796, 4.844, 4.806, 4.817, 4.783, 4.779, 4.828, 4.831, 4.789, 4.814, 4.799, 4.811, 4.771, 4.838, 4.887, 4.824], "neighbours": {"As": {"As": {"number": 0.046, "distance_angstrom": 2.565}, "Sb": {"number": 0.008, "distance_angstrom": 2.821}, "Se": {"number": 2.97, "distance_angstrom": 2.444}}, "Sb": {"As": {"number": 0.005, "distance_angstrom": 2.821}, "Se": {"number": 3.266, "distance_angstrom": 2.681}}, "Se": {"As": {"number": 0.576, "distance_angstrom": 2.444}, "Sb": {"number": 0.975, "distance_angstrom": 2.681}, "Se": {"number": 0.517, "distance_angstrom": 2.359}}}, "small_cells": {"asked": 6, "relaxed": 6, "with_hse06": 6, "whose_relaxation_ended_early": 0, "with_crystalline_order": 0}, "second_potentials_density_g_per_cm3": {"mean": 4.801, "standard_error": 0.009}, "notes_on_the_results": {"why_null": "Values of r2scan_gap_ev and hse06_gap_ev that aren't known to be sound are left out."}, "run_times": ["the first learned potential's quench at 0.5 K/ps in LAMMPS, 4 melts to a run, 4 runs (400 atoms): 6,451 to 6,506 s each on 4 vCPUs (AMD EPYC).", "the second learned potential's quench at 0.5 K/ps in LAMMPS, 16 melts to a run: 7,286 s on 16 vCPUs (AMD EPYC).", "the second learned potential's quench of small cells in LAMMPS, 6 cells to a run: 143 s on 8 vCPUs (AMD EPYC).", "r²SCAN-D3 relaxation of the atoms in the DFT code, 6 cells to a run: 703 s on 16 vCPUs (Intel Xeon).", "HSE06 single point, 6 cells to a run: 178 s on 16 vCPUs (AMD EPYC).", "r²SCAN-D3 single point, 6 cells to a run: 116 s on 16 vCPUs (Intel Xeon)."]}